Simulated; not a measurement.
{"formula": "Mg2ZrPt3", "space_group": "P-3m1", "property": "electric field gradients and quadrupole couplings", "method": {"name": "r²SCAN", "program": "dft", "known_error": "In our tests on 74 crystals, 83 quadrupole couplings of various elements lay typically 10% from the measured ones, and within 25% four times in five, though small ones can be far off."}, "notes": ["Spin–orbit coupling is left out, which can move the gradients at and beside Pt. In our tests it moved some heavy elements' by next to nothing, and Bi's in Bi₂Se₃ by over half."], "caution": "Some of these results are doubtful; see the notes after them.", "values": {"sites": null}, "structure": {"cell": {"a": 4.579, "c": 11.122}, "sites": [["Mg", "1a", 0, 0, 0], ["Mg", "1b", 0, 0, 0.5], ["Mg", "2d", "1/3", "2/3", 0.1579], ["Zr", "2d", "1/3", "2/3", 0.6694], ["Pt", "2c", 0, 0, 0.2489], ["Pt", "2d", "1/3", "2/3", 0.4121], ["Pt", "2d", "1/3", "2/3", 0.9137]], "relaxed_in": "r²SCAN", "starting_structure": "a calculated one from the Alexandria database"}, "ground_state": {"method": "r²SCAN", "program": "dft", "energy_above_hull_meV_per_atom": 36, "magnetic_order": "none"}, "notes_on_the_results": {"notes": ["The gradients are for atoms at rest. Vzz is the tensor's principal value of largest size, in 10²¹ V/m², and η its asymmetry. A site's number counts its element's sites in the structure's order. None is given as a value, since a gradient at Pt didn't settle.", "At Pt1, Vzz = −3.00 along c (towards a neighbouring Mg) and η = 0.", "The gradient at Pt2 didn't settle, since its Vzz of about −0.64 changes by 0.19 on a coarser mesh of k-points.", "At Pt3, Vzz = +13.1 along c (along its bonds to Mg and Zr) and η = 0.", "By Löwdin's projections, Pt1's d orbitals hold 9.18 electrons, and dxy + dx²−y² − (dxz + dyz)/2 − dz² is −0.08, with z along the axis of Vzz; Pt3's d orbitals hold 9.34 electrons, and dxy + dx²−y² − (dxz + dyz)/2 − dz² is +0.11, with z along the axis of Vzz. These counts move charge from anions to cations, so they compare only between sites with like neighbours, and to about 0.03 electron. A positive imbalance makes Vzz more positive, but uneven p orbitals, which aren't counted, often outweigh it.", "Vzz at other sites: Mg1 −0.17, Mg2 −0.39, Mg3 +0.18, Zr +0.84.", "At another element's site that isn't called unsure, a coarser mesh of k-points may change the gradient by up to a quarter, or by 0.04 × 10²¹ V/m² where it is small."]}, "run_times": {"this_property": ["r²SCAN single point with electric field gradients (12 atoms, 1,125 k-points, 800 eV cutoff): 28 s on 16 vCPUs (AMD EPYC).", "r²SCAN single point with electric field gradients (12 atoms, 605 k-points, 800 eV cutoff): 43 s on 4 vCPUs (AMD EPYC).", "r²SCAN single point (12 atoms, 605 k-points): 32 s on 4 vCPUs (AMD EPYC).", "Together these used 12 vCPU-minutes."]}}